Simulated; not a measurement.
{"formula": "Ba2ScCl7", "space_group": "P2_1/c", "property": "spin–orbit splittings at the band edges", "method": {"name": "r²SCAN with spin–orbit coupling", "program": "dft", "known_error": "In our tests on 11 semiconductors with no atom heavier than tellurium, r²SCAN's split-off energies were typically 5% under the measured ones (in Carrier and Wei, arXiv:cond-mat/0403409), while its gaps are usually too narrow, and its spin splittings have had only one test against measurement (Sakano et al., arXiv:1205.3005)."}, "notes": ["The bands, and so the gap, were made self-consistent with spin–orbit coupling, with no atom moved.", "The crystal has an inversion, which with time reversal keeps every level twofold, so no band's spins are split.", "Coordinates of k are in the reciprocal axes of the conventional cell.", "The remaining notes are on the crystal's structure and ground state.", "The gap of a halide in r²SCAN+rVV10 is typically 25 to 35% too narrow, by our tests."], "structure": {"cell": {"a": 6.865, "b": 13.419, "c": 11.985, "beta": 95.67}, "sites": [["Ba", "4e", 0.2381, 0.1621, 0.0093], ["Ba", "4e", 0.2394, 0.5748, 0.1319], ["Sc", "4e", 0.2971, 0.6313, 0.7041], ["Cl", "4e", 0.0291, 0.7438, 0.7357], ["Cl", "4e", 0.0397, 0.5002, 0.6545], ["Cl", "4e", 0.1275, 0.1237, 0.5224], ["Cl", "4e", 0.2721, 0.6949, 0.5077], ["Cl", "4e", 0.3753, 0.563, 0.8901], ["Cl", "4e", 0.4574, 0.0098, 0.8585], ["Cl", "4e", 0.4527, 0.2335, 0.2586]], "relaxed_in": "r²SCAN+rVV10", "starting_structure": "a calculated one from the Materials Project"}, "values": {"r²SCAN_gap_without_the_coupling_eV": 4.02, "r²SCAN_gap_with_the_coupling_eV": 4.01, "valence_top_at": "Γ", "conduction_bottom_at": "near k = (0, 0.17, 0)", "valence_spin_splitting_meV": 0, "valence_spin_splitting_coefficient_α_eV_Å": 0, "conduction_spin_splitting_meV": 0, "conduction_spin_splitting_coefficient_α_eV_Å": 0}, "ground_state": {"method": "r²SCAN+rVV10", "program": "dft", "energy_above_hull_meV_per_atom": 8, "magnetic_order": "none"}, "notes_on_the_results": {"notes": ["Without the coupling, neither edge is a threefold level that lies clear of the other bands, so no split-off energy is given."]}, "run_times": {"this_property": ["r²SCAN single point, 2 runs (40 atoms): 8 s (12 k-points) and 23 s (54 k-points) on 16 vCPUs.", "r²SCAN single point with band energies, 2 runs (40 atoms, 12 k-points): 12 s (bands at 5 k-points) and 28 s (bands at 32 k-points) on 16 vCPUs (AMD EPYC).", "r²SCAN+SOC single point with band energies (40 atoms, 12 k-points, with a search for the band edges over many further k-points): 52 s on 16 vCPUs (AMD EPYC).", "Together these used 33 vCPU-minutes."]}}